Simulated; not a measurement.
{"step": "AlH(Me-amd)* → Al(Me-amd)* + H*", "abbreviations": {"Me-amd": "N,N'-dimethylacetamidinate, C4H9N2"}, "face": "NiAl(100)", "about": "Part of a network of reactions for the thermal atomic layer deposition of NiAl on itself. The slab was cut from the crystal at rev-vdW-DF2's lattice (a = 2.881 Å), and is 8.6 Å thick, with its lowest 57% of atoms held and Al outermost. In rev-vdW-DF2 its surface energy is 26% above that of the lowest face that was tried, (110), at chemical potentials midway between those of the film's equilibria with its two neighbouring solids. In rev-vdW-DF2's tests of this slab with Cl, CO and an adatom, a finer k-mesh than the energies' moved an energy of adsorption by up to 0.02 eV (1.4%), a wider cell (where the site was the same) by 0.007 eV (0.4%), and more held layers by 0.03 eV (1.9%), where the percentages are of those energies' mean size.", "method": "Plane-wave PAW DFT in our DFT code. rev-vdW-DF2 made the structures and vibrations, from starts that learned potentials proposed, and r²SCAN+rVV10, optB88-vdW and RPBE are single points on those structures. optB88-vdW is close kin to rev-vdW-DF2, so their agreement shows little, and RPBE has no dispersion, so it binds large fragments too weakly. A star marks what is adsorbed. Each fragment is alone in its cell on a clean face, where a film that grows is crowded and rough. Energies are electronic, with no zero-point energy unless they say so. The slab is Al48Ni36, with its lowest 48 atoms held, in a cell of 1.00 nm² by 27.5 Å, with a dipole correction. Its k-mesh is 2×2 shifted for structures and 3×3 shifted for energies, which are extrapolated from a Gaussian smearing of 0.2 eV. Each energy had a search for lower electronic states. rev-vdW-DF2's also tested for a magnet, and the other methods have spin only where it found one. Wavenumbers are with the slab held still, so by the reduced mass the stretch of a bond to one of its atoms is too low, by up to about half where that atom is much the lighter. Reactants and products are each at their lowest found, and apart, from runs that aren't among those timed here. Atoms count as bonded within 1.22 times the sum of their covalent radii plus 0.1 Å, and hollows of different stacking aren't told apart.", "search": "The learned potential PET-MAD began 18 scans and 40 guesses with the bonds half made, and refined the lowest, which it also tried at 24 other places. Another learned potential climbed from 32 copies of the lowest tops. DFT tried 1 of the lowest paths, and a lower one may exist. Moves between sites and conformers are taken to be faster than the step. One calculator jumped between all these structures, which is the likely cause of any warning on its trajectory's energy.", "known_errors": ["Against 15 barriers of small molecules on Ru, Rh, Ir and NiAl, derived from measurements (three are those of functionals that match molecular beams, one of them RPBE), the mean absolute error was 0.41 eV (46% of the mean size) in rev-vdW-DF2, 0.50 (55%) in r²SCAN+rVV10, 0.35 (39%) in optB88-vdW and 0.16 (18%) in RPBE. On average rev-vdW-DF2 put the 7 from the gas 0.56 eV (77%) too low, the 5 splittings on the surface 0.29 eV (31%) too low and the 3 recombinations 0.28 eV (22%) too high. In rev-vdW-DF2, 29 differences between them of over 0.2 eV (0.87 on average) were 58% off, and 86% had the right sign. So rev-vdW-DF2 missed our pass mark (0.2 eV and 25%, with differences under 50% off and 85% right in sign). RPBE met it. Trends between faces are barely tested. No measured case had a halogen, a precursor or a large ligand, or was on Mo or a silicide.", "In all 26 whole reactions that were checked against tabulated enthalpies (of metal halides, carbonyls and RuO₄), all four methods put the way from the gaseous precursor to the film too far uphill, by a mean 1.6 to 1.9 eV a molecule (47% to 57% of the mean size). Their spread doesn't show this error, and how it's shared among the steps is unknown.", "A random 162 steps were searched again on PET-MAD alone, about three times as hard and from another seed. In rev-vdW-DF2 its top was over 0.1 eV lower (about 14% of a typical barrier) in 24, and that much higher in 11. Only 10 of the lower ones were converged saddles that lead to the products, and those were at most 0.5 eV lower.", "As a test of the program alone, VASP made r²SCAN+rVV10 single points on the same structures for 1099 steps of smaller fragments without spin. Its barriers differed from our DFT code's by a mean 0.004 eV (0.6% of their mean size), and by at most 0.03."], "outcome": "The top is a saddle that was converged on DFT's forces, with a negative curvature along its mode. DFT relaxations from its two sides gave the structures before and after it. Those could stop at 0.05 eV/Å, so either may be a shelf and no true minimum.", "top_above_the_reactants_eV": {"rev-vdW-DF2": 0.76, "r²SCAN+rVV10": 0.84, "optB88-vdW": 0.85, "RPBE": 0.88, "range": "0.12 eV, 14% of their mean size (0.09 eV without RPBE)"}, "reaction_energy_eV": {"rev-vdW-DF2": -0.11, "r²SCAN+rVV10": -0.13, "optB88-vdW": -0.05, "RPBE": 0.01, "range": "0.14 eV, of values near zero (0.08 eV without RPBE)", "signs": "too near zero to tell"}, "rates": {"about": "By transition-state theory, at kT/h over the highest in free energy of the top and the two sides, with no tunnelling, diffusion or count of equivalent paths. Where two fragments meet, a constant is per site, and is to be multiplied by both coverages. The adsorbate's atoms vibrate harmonically on a rigid slab, with imaginary modes and those under 50 cm⁻¹ raised to that, which understates the entropy of what is loosely bound.", "°C": [200, 300, 400], "forward": {"rev-vdW-DF2_zero_point_change_to_the_top_eV": -0.06, "rev-vdW-DF2_prefactor_over_the_top_at_300_°C_per_s": "7.3e+12", "log10_rate_constant_per_s": {"rev-vdW-DF2": [5.4, 6.7, 7.7], "r²SCAN+rVV10": [4.5, 6.0, 7.1], "optB88-vdW": [4.4, 5.9, 7.0], "RPBE": [4.1, 5.7, 6.8], "range": [1.3, 1.0, 0.9], "range_without_RPBE": [1.0, 0.8, 0.7]}}, "backward": {"rev-vdW-DF2_zero_point_change_to_the_top_eV": -0.04, "rev-vdW-DF2_prefactor_over_the_top_at_300_°C_per_s": "7.9e+12", "log10_rate_constant_per_s": {"rev-vdW-DF2": [4.1, 5.6, 6.8], "r²SCAN+rVV10": [2.9, 4.7, 5.9], "optB88-vdW": [3.6, 5.3, 6.5], "RPBE": [4.0, 5.6, 6.7], "range": [1.2, 0.9, 0.9], "range_without_RPBE": [1.2, 0.9, 0.9]}}}, "in_rev-vdW-DF2": {"apart": {"AlH(Me-amd)*": "Al to 3 Al; N to 1 Al (×2); C to 1 Al", "Al(Me-amd)*": "Al to 4 Al; N to 1 Al; C to 1 Al; N to 2 Al", "H*": "H to 1 Al"}, "along_the_path": {"before": {"eV_against_the_top_on_the_structures_mesh": -0.27, "parting_Al1–H17_Å": 1.79, "bonded": "Al to 4 Al and 1 Ni; N to 2 Al; C to 1 Al; N to 1 Al; H to 1 Al"}, "top": {"eV_against_the_top_on_the_structures_mesh": 0.0, "parting_Al1–H17_Å": 3.01, "bonded": "Al to 4 Al; N to 2 Al; C to 1 Al; N to 1 Al; H to 1 Al"}, "after": {"eV_against_the_top_on_the_structures_mesh": -0.52, "parting_Al1–H17_Å": 4.65, "bonded": "Al to 4 Al; N to 2 Al; C to 1 Al; N to 1 Al; H to 1 Al"}}, "at_the_top": {"bonds_to_the_slab_Å": {"Al1–Al(s)": [2.66, 2.73, 2.73, 2.83], "N6–Al(s)": [1.95, 2.14], "C7–Al(s)": [2.15], "N12–Al(s)": [1.99], "H17–Al(s)": [1.66]}, "own_bonds_Å": {"C2–N6": 1.48, "N6–C7": 1.51, "C7–C8": 1.53, "Al1–N12": 2.03, "C7–N12": 1.53, "N12–C13": 1.48}, "bader_charge_e": -2.64, "bader_charges_e": {"Al1": 0.49, "C2": 0.28, "N6": -1.46, "C7": -0.02, "C8": 0.02, "N12": -1.49, "C13": 0.28}, "work_function_eV": {"clean": 4.22, "with_it": 3.68}, "largest_move_of_a_slab_atom_Å": 0.22, "wavenumbers_cm-1": "414i 122 125 142 161 187 202 221 260 264 294 303 318 335 366 373 403 488 524 536 639 712 771 987 1005 1021 1054 1066 1089 1093 1135 1156 1350 1384 1388 1417 1423 1430 1437 1449 1457 1535 2880 2890 2911 2955 2959 2976 2978 2985 3015", "structure_Å": "Al1 0.00 0.00 1.82; C2 1.38 -3.16 2.67; H3 0.62 -3.89 2.37; H4 2.15 -3.69 3.25; H5 0.88 -2.42 3.33; N6 1.92 -2.51 1.46; C7 2.86 -1.36 1.73; C8 3.69 -1.61 2.98; H9 3.10 -1.65 3.91; H10 4.21 -2.58 2.87; H11 4.48 -0.86 3.10; N12 2.03 -0.07 1.81; C13 2.61 0.95 2.71; H14 2.56 0.64 3.77; H15 3.66 1.17 2.45; H16 2.03 1.89 2.60; H17 -2.77 -1.15 1.54; Al(s) -2.20 -0.53 0.11; Al(s) -0.54 2.02 0.17; Al(s) 1.89 0.45 -0.10; Al(s) 0.35 -2.08 0.08; Al(s) 2.62 -3.57 -0.03; Al(s) 4.16 -1.16 0.02"}}, "run_times": ["a search for a fragment's poses with the learned potential PET-MAD (101 atoms): 821 s on 16 vCPUs (Intel Xeon).", "a search for a step's saddles with the learned potential PET-MAD (101 atoms): 657 s on 16 vCPUs (AMD EPYC).", "rev-vdW-DF2 search for a saddle and its ends in our DFT code, with the learned potential PET-MAD choosing the steps (101 atoms): 552 s on 16 vCPUs (Intel Xeon).", "rev-vdW-DF2 relaxation of a slab in our DFT code (84 atoms): 53 s on 16 vCPUs (Intel Xeon).", "rev-vdW-DF2 single point on a slab in our DFT code, with a search for lower electronic states, 3 runs (84 to 101 atoms): 37 to 830 s each on 16 vCPUs (AMD EPYC, Intel Xeon).", "r²SCAN+rVV10 single point on a slab in our DFT code, with a search for lower electronic states, 2 runs (84 to 101 atoms): 130 to 384 s each on 16 vCPUs (AMD EPYC, Intel Xeon).", "optB88-vdW single point on a slab in our DFT code, with a search for lower electronic states, 2 runs (84 to 101 atoms): 73 to 96 s each on 16 vCPUs (Intel Xeon).", "RPBE single point on a slab in our DFT code, with a search for lower electronic states, 2 runs (84 to 101 atoms): 44 to 93 s each on 16 vCPUs (Intel Xeon).", "searches for saddles and their ends with a learned potential, and not DFT (101 atoms): 25 s on one shared H100.", "rev-vdW-DF2 force constants of an adsorbate by finite differences in our DFT code, 3 runs (101 atoms): 551 to 689 s each on 16 vCPUs (AMD EPYC, Intel Xeon)."]}